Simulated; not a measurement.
{"formula": "Zr8C5", "space_group": "R-3m", "property": "orbital make-up of the electronic states", "method": {"name": "r²SCAN, with Löwdin's projections of the states", "program": "our DFT code", "known_error": "In our tests on 61 crystals, our DFT code and VASP agreed within 0.05 eV on a centre and 1 point on a share nine times in ten, but another choice of orbitals often changes a share by 10 to 60% of itself, and typically moves a centre by 0.1 eV, or by 0.3 for an early metal's d and 0.7 for a metal's p."}, "notes": ["Our DFT code projects the states on free atoms' orbitals, made orthogonal by Löwdin's method, and our own script averages over energy, so counts and shares are approximate.", "A shell's centre is the mean energy of the middle 80% of its filled states, over all its element's atoms, and its marks are the means around their 10% and 90% points. Its count includes its share of the bonds, so a formally empty shell has one too.", "Energies are from the Fermi level, and states are counted down to −17 eV. A shell may have gaps between its marks, so its centre is a mean and needn't be a level. Weight in a distant band can pull a mark far out, and the centre too.", "Densities of states are of both spins, and are converged to about 5%, except beside narrow peaks and in dips. Those at the Fermi level are averaged over about 0.1 eV, so beside a steep edge they take in its tail.", "The rest of the states lies in shells that aren't named, such as most elements' outer s, or in no orbital, as between the atoms. Most metals' empty p shells aren't projected on, so their neighbours' counts and shares take in part of that weight."], "structure": {"cell": {"a": 6.665, "c": 16.312}, "sites": [["Zr", "6c", 0, 0, 0.2433], ["Zr", "18h", 0.1624, 0.8376, 0.0874], ["C", "3a", 0, 0, 0], ["C", "3b", 0, 0, 0.5], ["C", "9d", 0.5, 0, 0.5]], "relaxed_in": "r²SCAN", "starting_structure": "a calculated one, made by putting other elements into a structure from the Materials Project or the Crystallography Open Database and relaxing it with the learned potential PET-OMat"}, "values": {"filled_shells": {"Zr 4d": {"electrons_per_atom": 2.8, "centre_eV": -2.25, "lower_mark_eV": null, "upper_mark_eV": -0.4}, "C 2p": {"electrons_per_atom": 3.3, "centre_eV": -2.94, "lower_mark_eV": -4.3, "upper_mark_eV": -1.6}}, "states_at_the_fermi_level_per_eV_per_atom": 0.3, "mean_states_per_eV_per_atom_in_ranges_from_the_fermi_level": {"−1.5 to 0 eV": 0.61, "−0.3 to 0 eV": 0.53, "0 to 0.3 eV": 0.28, "0 to 1.5 eV": 0.4}, "shares_at_the_fermi_level_percent": {"Zr 4d": 88, "C 2p": 7, "the rest": 5}, "states_at_the_fermi_level_per_eV_per_atom_of_its_element": {"Zr 4d": 0.43, "C 2p": 0.055}}, "ground_state": {"method": "r²SCAN", "program": "our DFT code", "energy_above_hull_meV_per_atom": 26, "magnetic_order": "none"}, "notes_on_the_results": {"notes": ["Part of Zr 4d lies far down, among the s bands, which pull its lower mark down to −7.1 eV, so that isn't given as a value.", "Within 1.5 eV of the Fermi level the density of states, per eV and atom and averaged over about 0.1 eV, is highest (0.84) at −1.05 eV. It stays above half of that from −1.28 to −0.08 eV. Within 1.5 eV of the Fermi level it is lowest (0.080) at the lower end of that range."]}, "run_times": {"this_property": ["Our DFT code, r²SCAN single point with density of states (13 atoms, 7×7×7 k-mesh, 12×12×12 k-mesh for the density of states): 15 s on 16 vCPUs (AMD EPYC)."]}}